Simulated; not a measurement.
{"material": "amorphous Si₀.₅Sm₀.₅O₁.₂₇N₀.₃₂ on GaN", "family": "amorphous insulators on GaN and silicon carbide", "design": {"channel": "GaN", "host": "Sm", "guest": "Si", "share": 0.5, "nitrogen": 0.2}, "what": "one cell of amorphous Si₀.₅Sm₀.₅O₁.₂₇N₀.₃₂", "formula": "Sm21N13O54Si21", "method": "Quenched from the melt with the learned potential PET-MAD, which also gave the vibrations, and relaxed with its cell in r²SCAN (our DFT code). The gap with vibrations is from one snapshot, so its difference from the gap at rest is noisy. A gap is at Γ. It passes over one filled level for every 20 anions, and up to as many empty ones that are spread over fewer than ten atoms. The optical permittivity is from r²SCAN in VASP.", "check_against_measurements": {"summary": "Barriers for holes were compared with 18 photoemission values from three groups, mostly of simple oxides on GaN. A change of insulator within one group's values was 0.63 eV off, against 1.03 eV for predicting no change, but among the metal oxides alone it was hardly better than predicting no change. Barriers for electrons failed the same check (1.6 eV off, no better than no change), and oxynitrides, the interface's own dipole and the other properties are unchecked.", "properties": {"barrier for holes": {"bar": "missed, with an error in a change of 0.63 eV, where 0.5 was allowed and predicting no change gives 1.03", "least_change_taken_as_resolved": "0.65 eV"}}, "failed": {"barrier for electrons": "an error in a change of 1.63 eV, against a bar of 0.50 and 1.60 for predicting no change"}}, "known_limit": "Against 12 measured cases on GaN and SiC, ten of this method's conduction edges were within about 0.8 eV, as often high as low. MgO's was about 3 eV too low, and that of an oxide of Al and Ti 1.5 eV too high. So a change in the barrier for electrons between insulators was no better than predicting none. Where our DFT code holds a lanthanide's 4f shell in the core, it uses pslibrary's PAW files with an added f projector. That projector was set by agreement with VASP, so a repeat in VASP isn't wholly independent.", "caveats": ["The learned potential treated Sm as Y. DFT has Sm with its 4f shell in the core, so the edges leave out any 4f levels.", "By our own rule, a cell is partly crystallised if its cations' strongest Bragg peak is over half a perfect crystal's. Glassy ones have 0.15 to 0.4 of it, and some lie between.", "The hybrid's gaps of these glasses can miss those of real films by about 2 eV either way. Silica's is 9.9 eV against a measured 8.9 (Afanas'ev and Stesmans, 2000), and MgO's barriers on GaN are 2.3 eV for holes and 0.1 for electrons, against a measured 1.2 and 2.8 (Supardan and colleagues, 2019)."], "quench_ps": 14.1, "partly_crystallised": false, "density_g_cm3": 4.932, "optical_permittivity_zz": 3.381, "gap_ev": {"r2scan": 3.093, "hse06": 3.971, "dielectric_dependent_pbe0": 5.075, "dielectric_dependent_pbe0_with_vibrations": 4.767}, "cations": {"Si": {"anions_around": 4.0, "median_bond_angstrom": 1.649}, "Sm": {"anions_around": 6.429, "median_bond_angstrom": 2.42}}, "largest_force_left_ev_angstrom": 0.028, "structure_from_learned_potential": {"lattice_angstrom": [[11.558, 0.0, 0.0], [0.0, 11.558, 0.0], [0.0, 0.0, 11.558]], "sites_fractional": [["Si", 0.9815, 0.0954, 0.4455], ["O", 0.2719, 0.8163, 0.3755], ["Si", 0.3504, 0.583, 0.8247], ["O", 0.5874, 0.5234, 0.3233], ["O", 0.3868, 0.064, 0.1117], ["O", 0.8696, 0.1862, 0.4547], ["O", 0.0817, 0.1424, 0.9521], ["O", 0.7534, 0.5732, 0.9196], ["O", 0.1598, 0.4156, 0.033], ["Si", 0.0663, 0.0168, 0.0116], ["O", 0.8985, 0.674, 0.7601], ["O", 0.5447, 0.8641, 0.1885], ["O", 0.0131, 0.5794, 0.5646], ["O", 0.608, 0.9637, 0.7041], ["Si", 0.7953, 0.6936, 0.8676], ["Si", 0.3919, 0.7146, 0.604], ["O", 0.3782, 0.9725, 0.8551], ["O", 0.0055, 0.8686, 0.719], ["Si", 0.5428, 0.9323, 0.5687], ["Si", 0.9631, 0.3605, 0.7198], ["Sm", 0.8939, 0.1772, 0.8919], ["O", 0.4239, 0.6896, 0.2347], ["O", 0.6536, 0.8629, 0.5129], ["O", 0.2275, 0.7759, 0.1682], ["O", 0.5239, 0.3181, 0.9843], ["O", 0.1216, 0.9039, 0.9455], ["O", 0.0246, 0.5823, 0.9563], ["Si", 0.621, 0.9602, 0.1172], ["O", 0.1004, 0.1645, 0.4625], ["Sm", 0.074, 0.7415, 0.8549], ["O", 0.3799, 0.4111, 0.5544], ["O", 0.7729, 0.3119, 0.969], ["N", 0.8905, 0.2358, 0.7047], ["O", 0.4729, 0.6513, 0.5088], ["Sm", 0.5111, 0.8329, 0.8273], ["Sm", 0.8258, 0.086, 0.2167], ["Sm", 0.5353, 0.2281, 0.5706], ["O", 0.8276, 0.2592, 0.1852], ["O", 0.0052, 0.5716, 0.2482], ["O", 0.6085, 0.6461, 0.1233], ["O", 0.4529, 0.5456, 0.9171], ["Sm", 0.4716, 0.1418, 0.935], ["O", 0.7145, 0.1261, 0.6075], ["Si", 0.8755, 0.8743, 0.066], ["Sm", 0.0992, 0.8861, 0.2653], ["N", 0.4361, 0.853, 0.6306], ["O", 0.2798, 0.1543, 0.3291], ["O", 0.9514, 0.809, 0.1706], ["N", 0.804, 0.6693, 0.5521], ["Sm", 0.463, 0.1077, 0.3144], ["Si", 0.8926, 0.592, 0.6384], ["N", 0.3657, 0.2225, 0.6967], ["Sm", 0.24, 0.1933, 0.1288], ["Sm", 0.8999, 0.6196, 0.1019], ["Si", 0.0682, 0.9761, 0.6496], ["N", 0.0069, 0.353, 0.8604], ["O", 0.3032, 0.2344, 0.9524], ["Sm", 0.1857, 0.2491, 0.8026], ["Sm", 0.323, 0.0267, 0.66], ["O", 0.5348, 0.3863, 0.7134], ["Si", 0.8152, 0.3586, 0.093], ["N", 0.8738, 0.7719, 0.964], ["O", 0.9415, 0.422, 0.0749], ["Sm", 0.1519, 0.449, 0.2292], ["Sm", 0.3052, 0.9089, 0.0276], ["N", 0.923, 0.0127, 0.0451], ["N", 0.3325, 0.3687, 0.1961], ["O", 0.1505, 0.0132, 0.1278], ["Sm", 0.6248, 0.4222, 0.8767], ["Si", 0.5044, 0.7401, 0.132], ["O", 0.9701, 0.0221, 0.3279], ["O", 0.249, 0.6697, 0.8697], ["Si", 0.1744, 0.2388, 0.3687], ["O", 0.4301, 0.6619, 0.7345], ["O", 0.5132, 0.2676, 0.391], ["O", 0.447, 0.7747, 0.0103], ["Si", 0.2918, 0.7116, 0.2775], ["Si", 0.1903, 0.8003, 0.4999], ["Sm", 0.6417, 0.6814, 0.4493], ["Si", 0.6864, 0.0756, 0.7421], ["Si", 0.6702, 0.5642, 0.2216], ["Si", 0.3937, 0.3708, 0.6921], ["O", 0.7405, 0.4696, 0.1443], ["O", 0.6181, 0.1731, 0.8079], ["N", 0.1764, 0.931, 0.5617], ["Sm", 0.9391, 0.6499, 0.3988], ["Si", 0.0392, 0.4425, 0.9676], ["O", 0.7532, 0.9064, 0.1334], ["N", 0.9438, 0.0285, 0.5742], ["Sm", 0.1959, 0.4918, 0.5718], ["N", 0.485, 0.0498, 0.5076], ["N", 0.2966, 0.4554, 0.7674], ["O", 0.1357, 0.0759, 0.7251], ["O", 0.252, 0.5877, 0.3265], ["Si", 0.8548, 0.1527, 0.5958], ["O", 0.2001, 0.3702, 0.4135], ["O", 0.0853, 0.3612, 0.6511], ["O", 0.5895, 0.9789, 0.984], ["O", 0.6998, 0.7697, 0.7978], ["Sm", 0.8142, 0.852, 0.6592], ["O", 0.0994, 0.2601, 0.2502], ["O", 0.6313, 0.0716, 0.2038], ["Sm", 0.3617, 0.4077, 0.0136], ["Sm", 0.4154, 0.4293, 0.3577], ["O", 0.0657, 0.7805, 0.4265], ["O", 0.8678, 0.4632, 0.6886], ["O", 0.768, 0.6463, 0.2845], ["O", 0.8051, 0.0247, 0.7912], ["N", 0.2477, 0.6914, 0.5793]]}, "structure_after_r2scan": {"lattice_angstrom": [[11.871, 0.133, -0.29], [0.133, 11.678, -0.223], [-0.29, -0.223, 11.653]], "sites_fractional": [["Si", 0.9876, 0.0984, 0.4484], ["O", 0.2732, 0.8124, 0.3786], ["Si", 0.3509, 0.5853, 0.826], ["O", 0.5884, 0.5171, 0.3103], ["O", 0.3848, 0.0619, 0.114], ["O", 0.8676, 0.1793, 0.4518], ["O", 0.0843, 0.1423, 0.9598], ["O", 0.7596, 0.5857, 0.9229], ["O", 0.1532, 0.4085, 0.0318], ["Si", 0.0652, 0.0191, 0.0163], ["O", 0.894, 0.6718, 0.7608], ["O", 0.565, 0.8676, 0.1857], ["O", 0.0092, 0.5856, 0.5772], ["O", 0.6098, 0.9603, 0.7024], ["Si", 0.7977, 0.699, 0.8642], ["Si", 0.3953, 0.7017, 0.6008], ["O", 0.3777, 0.9689, 0.8469], ["O", 0.0067, 0.8645, 0.7083], ["Si", 0.542, 0.9263, 0.5677], ["Si", 0.9561, 0.3578, 0.7168], ["Sm", 0.8931, 0.1793, 0.8922], ["O", 0.4377, 0.7162, 0.246], ["O", 0.6511, 0.8628, 0.5085], ["O", 0.2374, 0.7773, 0.1643], ["O", 0.5232, 0.3242, 0.9887], ["O", 0.1142, 0.9072, 0.9436], ["O", 0.0229, 0.581, 0.9598], ["Si", 0.6266, 0.9643, 0.1137], ["O", 0.0985, 0.1748, 0.4628], ["Sm", 0.0709, 0.7397, 0.8538], ["O", 0.3731, 0.3887, 0.5636], ["O", 0.7713, 0.3127, 0.9699], ["N", 0.8847, 0.2351, 0.6988], ["O", 0.4702, 0.6228, 0.5123], ["Sm", 0.5151, 0.8294, 0.8293], ["Sm", 0.8259, 0.0988, 0.2256], ["Sm", 0.5358, 0.2256, 0.583], ["O", 0.8335, 0.2735, 0.1886], ["O", 0.0009, 0.5773, 0.2485], ["O", 0.6011, 0.6431, 0.122], ["O", 0.4522, 0.552, 0.921], ["Sm", 0.4721, 0.1475, 0.9229], ["O", 0.722, 0.1069, 0.6016], ["Si", 0.8789, 0.8843, 0.0619], ["Sm", 0.1038, 0.886, 0.2656], ["N", 0.4473, 0.8377, 0.6213], ["O", 0.2781, 0.1605, 0.339], ["O", 0.9505, 0.8159, 0.1669], ["N", 0.7962, 0.6621, 0.552], ["Sm", 0.4618, 0.1057, 0.3137], ["Si", 0.8879, 0.5895, 0.6382], ["N", 0.3673, 0.2181, 0.7152], ["Sm", 0.2375, 0.1957, 0.127], ["Sm", 0.8904, 0.6282, 0.0976], ["Si", 0.0698, 0.9687, 0.6469], ["N", 0.9984, 0.3542, 0.8582], ["O", 0.3058, 0.2387, 0.9557], ["Sm", 0.1793, 0.2448, 0.8066], ["Sm", 0.3243, 0.0209, 0.6568], ["O", 0.5257, 0.3862, 0.727], ["Si", 0.8184, 0.364, 0.0923], ["N", 0.876, 0.7825, 0.9567], ["O", 0.9396, 0.4246, 0.0723], ["Sm", 0.1481, 0.4533, 0.2299], ["Sm", 0.3036, 0.9094, 0.0219], ["N", 0.9272, 0.019, 0.0473], ["N", 0.3322, 0.3646, 0.2019], ["O", 0.1524, 0.0122, 0.1304], ["Sm", 0.6192, 0.4366, 0.8896], ["Si", 0.5097, 0.748, 0.1361], ["O", 0.9782, 0.0249, 0.3296], ["O", 0.2511, 0.6722, 0.8693], ["Si", 0.1708, 0.2424, 0.3707], ["O", 0.4248, 0.6581, 0.7358], ["O", 0.5193, 0.2645, 0.3998], ["O", 0.4482, 0.7767, 0.0152], ["Si", 0.3033, 0.7171, 0.2734], ["Si", 0.1937, 0.793, 0.4968], ["Sm", 0.6307, 0.6771, 0.447], ["Si", 0.6901, 0.0705, 0.7358], ["Si", 0.6681, 0.5628, 0.2169], ["Si", 0.3891, 0.364, 0.7029], ["O", 0.739, 0.4747, 0.1333], ["O", 0.6217, 0.1722, 0.7938], ["N", 0.1737, 0.9236, 0.5598], ["Sm", 0.9342, 0.653, 0.4021], ["Si", 0.0329, 0.4422, 0.9687], ["O", 0.7594, 0.9182, 0.1237], ["N", 0.9529, 0.0313, 0.5706], ["Sm", 0.1908, 0.4871, 0.5829], ["N", 0.4806, 0.0443, 0.5133], ["N", 0.297, 0.4571, 0.7705], ["O", 0.1349, 0.0675, 0.7277], ["O", 0.2716, 0.5908, 0.3058], ["Si", 0.8549, 0.1454, 0.5908], ["O", 0.1933, 0.3755, 0.4157], ["O", 0.0751, 0.359, 0.6539], ["O", 0.5859, 0.9774, 0.9818], ["O", 0.6997, 0.7671, 0.7915], ["Sm", 0.8094, 0.85, 0.6571], ["O", 0.0979, 0.262, 0.2506], ["O", 0.6322, 0.0772, 0.2001], ["Sm", 0.3599, 0.4151, 0.0214], ["Sm", 0.4187, 0.4306, 0.3683], ["O", 0.0725, 0.7715, 0.4219], ["O", 0.8657, 0.4618, 0.6803], ["O", 0.7611, 0.646, 0.2838], ["O", 0.8062, 0.0222, 0.7916], ["N", 0.2541, 0.6857, 0.5719]]}, "run_times": ["r²SCAN and HSE06 on the channel's crystal in our DFT code (4 atoms): 11 s on 16 vCPUs (Intel Xeon).", "melt, quench and vibrations of the glass with PET-MAD, 6 runs (109 atoms): 1,698 to 2,359 s each on 4 vCPUs (AMD EPYC).", "r²SCAN relaxation of the glass in our DFT code, 6 runs (109 atoms): 157 to 579 s each on 16 vCPUs (AMD EPYC, Intel Xeon).", "levels of the glass in our DFT code, once with HSE06 and twice with dielectric-dependent PBE0, 6 runs (109 atoms): 177 to 545 s each on 16 vCPUs (AMD EPYC, Intel Xeon).", "melt and quench of the insulator on the channel with PET-MAD, 10 runs (290 atoms): 582 to 1,493 s each on 16 vCPUs (AMD EPYC, Intel Xeon).", "r²SCAN relaxation of the stack in our DFT code, 10 runs (380 atoms): 425 to 920 s each on 16 vCPUs (AMD EPYC, Intel Xeon)."]}